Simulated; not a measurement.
{"formula": "KAgThCl6", "space_group": "P-31c", "property": "effective masses", "method": {"name": "r²SCAN+rVV10 without spin–orbit coupling or phonons, as the bare bands' conductivity masses, averaged over each edge's carriers at 300 K", "program": "The DFT code and BoltzTraP2 26.3.1"}, "notes": ["A carrier's mass is the harmonic mean over directions.", "The distance to the next band is the least at one k-point, among the states within 0.1 eV of the edge.", "A density-of-states mass gives the effective density of states at 300 K, and can lie under the conductivity mass where a band isn't parabolic.", "Values are capped at 50 mₑ. A heavier mass is only rough, and the interpolation's noise can make it far too light.", "In reality an actinide's 5f bands are much changed by spin–orbit coupling and by correlation, which are left out, so the figures for any edge that is made of them are only a rough guide.", "Coordinates of k are in the reciprocal axes of the conventional cell.", "The remaining notes are on the crystal's structure and ground state.", "Another structure of this formula, one from our own calculations in space group P-3, lies 55 meV per atom below the crystal.", "r²SCAN+rVV10 puts Cu's and Ag's filled d levels too high, so such a compound's gap is typically 1 to 2 eV too narrow, and can close.", "With spin–orbit coupling a gap in r²SCAN+rVV10 is usually too narrow, so it needn't be nearer the real one than the gap without."], "caution": "Some of these results are doubtful; see the notes after them.", "values": {"electron_mass_mₑ": "over 50", "electron_masses_by_direction_mₑ": {"in the ab plane": "over 50", "along c": "over 50"}, "electron_density_of_states_mass_mₑ": 39, "effective_density_of_conduction_states_at_300_K_per_cm3": 6.2e+21, "conduction_bottom_at": "M", "distance_to_the_next_conduction_band_eV": 0.0, "hole_mass_mₑ": 43, "hole_masses_by_direction_mₑ": {"in the ab plane": 33, "along c": "over 50"}, "hole_density_of_states_mass_mₑ": 23, "effective_density_of_valence_states_at_300_K_per_cm3": 2.8e+21, "valence_top_at": "near k = (0.67, −0.33, 0.38)", "distance_to_the_next_valence_band_eV": 0.0}, "structure": {"cell": {"a": 6.924, "c": 13.475}, "sites": [["K", "2b", 0, 0, 0], ["Ag", "2c", "1/3", "2/3", 0.25], ["Th", "2d", "2/3", "1/3", 0.25], ["Cl", "12i", 0.0058, 0.3624, 0.6335]], "relaxed_in": "r²SCAN+rVV10", "starting_structure": "a calculated one from the Alexandria database"}, "ground_state": {"method": "r²SCAN+rVV10", "program": "dft", "energy_above_hull_meV_per_atom": 63, "magnetic_order": "none"}, "notes_on_the_results": {"notes": ["The conduction band comes within 0.02 eV of its bottom at a point near k = (0.67, −0.33, 0.38) too.", "Electrons, whose edge lies at M: 820 mₑ in the ab plane and 4100 along c, with a harmonic mean of 1100. Their band comes within 0.02 eV of that edge at a point near k = (0.67, −0.33, 0.38), where the gap counts as direct. Their density-of-states mass, with all bands and valleys, is 39.2 mₑ. Two bands meet at the edge, to within 5 meV.", "Holes, whose edge lies at a point near k = (0.67, −0.33, 0.38): 32.8 mₑ in the ab plane and 110 along c, with a harmonic mean of 42.8. Their density-of-states mass, with all bands and valleys, is 23.0 mₑ. At the edge's own wavevector, the next band lies 0.04 eV lower. Among the states within 0.1 eV of the edge, that vertical distance falls to zero.", "HSE06 puts the conduction bottom at Γ, so the electrons' masses may differ from these.", "With spin–orbit coupling the conduction bottom is at Γ, so the electrons' masses may differ from these.", "The interpolation failed our checks on a uniform k-mesh of 108 points, so these masses are from one of 324, with any finer points near the band edges.", "A check of the slopes at some points suggests that the interpolation makes the holes about 8% too heavy."], "on_the_method": {"known_error": "We have no test on bands as narrow as its electrons' and holes', whose masses depend strongly on the functional, and whose real carriers often hop as small polarons."}}, "run_times": {"this_property": ["r²SCAN+rVV10 single point with band energies, 9 runs (18 atoms, 32 k-points): from 14 s (bands at 27 k-points) to 2.0 min (bands at 320 k-points) on 16 vCPUs, summing to 6.5 min.", "r²SCAN+rVV10 single point with band energies, 2 runs (18 atoms, 32 k-points): 14 s (bands at 2 k-points) and 14 s (bands at 1 k-point) on 4 vCPUs (Intel Xeon).", "BoltzTraP2, band interpolation and Boltzmann transport, 2 runs (18 atoms, 19 bands): 3 s (20 irreducible k-points) and 6 s (134 irreducible k-points) on 4 vCPUs (AMD EPYC).", "Together these used 1.8 vCPU-hours."]}}